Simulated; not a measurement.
{"material": "amorphous SiO₂/largely crystalline HfO₂ with an oxide layer of 75% Gd and 25% Lu", "family": "dipole layers between amorphous silica and largely crystalline hafnia", "design": {"dopant": "Gd", "codopant": "Lu", "share": 25}, "added_cations_1e14_per_cm2": {"Gd": 5.44, "Lu": 1.81}, "method": "Learned potentials made this structure. NEP89 quenched the two films, and PET-MAD relaxed them, and then, with every mass set to 25 u, melted the middle of the stack at 5000 K, held it at 3200 K for 4.5 ps, cooled it to 1400 K in 9 ps and then to 100 K, and relaxed it. r²SCAN in VASP at 420 eV (PAW, Γ point, dipole correction) then relaxed it for up to 12 steps, towards 0.12 eV/Å. Atoms tagged 0 stayed where the potentials put them, and those tagged 2 moved as one body. A threshold shift is the vacuum step of a blank, which is the same stack with a layer of HfO₂, less this stack's. The learned potential is poor for open 4f shells, so it melted Y in place of Gd, and only the DFT relaxation tells the two apart. There Gd is trivalent, with its 4f electrons held in the core, so their levels are left out of the gap. Our DFT code has no PAW file of Eu, Gd or Yb with 4f in the core, so VASP calculated these cells. The undoped ones are our DFT code's.", "check_against_measurements": "This method missed its check: for six elements, differences between mean shifts were 0.32 V off, where 0.25 was allowed and predicting no change gives 0.44. That supports a large change's direction, and not its size. The other quantities are unchecked. Measured with Gd alone, in other stacks: about −0.35 V from a cap of unknown dose, though +0.11 V without the gate's silicon overlayer (Caraveo-Frescas et al., Applied Physics Letters, 2012). No measured shift was compared for Lu.", "limits": "There is no silicon channel, gate metal or fixed charge, and the layer was put at the interface by hand. The potentials have no explicit long-range electrostatics. PET-MAD's energies favour large dipoles more than r²SCAN's do, so it probably exaggerates differences between layers. The slab's free faces can set its gap. The melt's height is fixed by an assumed volume for each oxide, which the added thickness mostly repeats.", "note": "This is one small glass. Its step scatters from glass to glass by 0.6 to 1.2 V, depending on the layer, so only the mean of many is a prediction. A state's shares are of its weight inside VASP's PAW spheres, and another division would give other shares.", "zero_of_the_shifts": "The blank only adds HfO₂ to HfO₂, which should shift nothing, yet its vacuum step lies 0.26 ± 0.05 V from that of the stack with no layer, for an unknown cause. So the zero of these shifts is unsure by about that much, and those from the blank were mostly more negative than the measured ones.", "threshold_shift_of_all_cells_V": {"mean": -0.464, "standard_error": 0.085, "cells": 128, "mean_from_the_stack_with_no_layer": -0.2}, "r2SCAN": {"vacuum_step_hafnia_less_silica_eV": -1.438, "slab_gap_eV": 3.98, "highest_filled_state_shares": {"O": 0.89, "Si": 0.01, "Hf": 0.01, "Gd": 0.06, "Lu": 0.03}, "lowest_empty_state_shares": {"O": 0.21, "Si": 0.01, "Hf": 0.51, "Gd": 0.09, "Lu": 0.18}, "threshold_shift_V": 0.44, "largest_force_left_eV_per_angstrom": 0.496, "dopants": {"Gd": {"effective_coordination_number": 5.04, "oxygen_bond_angstrom": 2.285, "share_of_its_oxygens_on_Si": 0.44, "share_of_its_oxygens_on_Hf": 0.59}, "Lu": {"effective_coordination_number": 3.98, "oxygen_bond_angstrom": 2.136, "share_of_its_oxygens_on_Si": 0.2, "share_of_its_oxygens_on_Hf": 0.7}}, "Si_O_Si_bridges": 42, "oxygens_on_one_Si": 12, "O_O_bonds": 0}, "structure_from_the_learned_potentials": {"cell_angstrom": [10.5, 10.5, 29.0], "elements": "O O Si Si Si Si O Si O O O Si O O O O O O O O Si Si Si Si O O O O O O O Si O O O O O O Si O Si O O O Si Si Si Si O O Si Si Si O O O Si O O O O O O Si Si Si O O O O O O Hf O O O Hf O Hf O O Hf Hf O Hf O O O O Hf O Hf Hf O O O O O O O O O O O O O O O O Hf O O Hf Hf O Hf O O O O Hf Hf Hf O Hf Hf Hf Hf O O O O O O Hf O O O O Hf Hf O O Hf O O Gd O Gd Lu O Gd O Gd O Lu O Gd O O Gd O O O", "tags": "01000011111001110101001001000010001001101101101111101111101100010011000011211122222122212221112211222121211111121222211212121221121122211211212111111111111111111111", "positions_angstrom": [[1.488, 1.186, 6.806], [3.501, 1.054, 10.158], [5.208, 3.607, 6.15], [2.001, 6.512, 8.371], [0.108, 1.765, 7.501], [2.524, 10.424, 6.58], [0.522, 4.762, 11.564], [7.842, 1.861, 13.754], [3.155, 5.134, 12.165], [2.4, 1.253, 12.644], [7.019, 2.641, 12.533], [10.142, 4.735, 7.801], [2.964, 9.984, 8.099], [9.418, 9.025, 10.492], [4.735, 9.353, 9.868], [5.753, 6.866, 16.184], [0.076, 7.246, 5.007], [0.151, 8.143, 12.805], [6.92, 10.474, 6.019], [7.968, 8.281, 12.527], [5.449, 0.636, 6.353], [6.545, 5.991, 6.292], [4.502, 5.594, 11.454], [3.738, 6.014, 6.015], [5.057, 3.62, 7.767], [6.576, 3.811, 9.933], [7.717, 6.801, 5.536], [5.443, 2.107, 5.673], [2.614, 6.814, 5.183], [1.752, 9.341, 5.648], [2.159, 7.108, 9.835], [5.653, 4.68, 8.83], [9.348, 0.839, 6.991], [1.266, 7.563, 7.375], [7.073, 10.001, 10.748], [9.539, 5.99, 6.98], [3.376, 6.123, 7.6], [5.479, 9.438, 12.579], [9.622, 5.044, 10.781], [9.103, 8.836, 6.122], [7.1, 9.662, 12.339], [0.566, 1.998, 9.015], [10.342, 3.314, 7.02], [9.396, 2.328, 14.025], [6.936, 3.93, 11.542], [9.23, 7.217, 5.936], [2.464, 0.411, 11.282], [6.136, 8.217, 17.129], [4.573, 5.329, 9.845], [9.34, 4.57, 9.244], [10.395, 1.258, 10.273], [4.172, 0.146, 8.978], [4.508, 8.826, 11.367], [8.393, 4.588, 11.701], [9.633, 6.67, 10.933], [3.044, 9.434, 11.852], [9.404, 8.035, 11.772], [7.96, 9.428, 8.216], [10.096, 2.15, 11.511], [8.977, 0.838, 9.627], [6.523, 4.466, 5.724], [3.907, 4.44, 5.587], [3.986, 0.092, 5.833], [8.307, 9.897, 9.721], [1.427, 7.761, 5.758], [8.323, 10.082, 6.789], [5.826, 4.967, 12.154], [4.488, 7.246, 11.599], [5.176, 6.732, 5.825], [1.083, 5.178, 8.411], [6.45, 5.825, 7.943], [5.37, 0.556, 7.972], [7.427, 1.175, 19.819], [1.916, 10.088, 15.937], [7.428, 4.338, 22.171], [9.544, 6.74, 15.395], [2.174, 9.7, 17.881], [0.519, 5.692, 18.308], [7.429, 8.119, 23.55], [0.433, 6.872, 21.969], [3.928, 4.344, 22.181], [5.679, 5.454, 22.454], [3.927, 8.122, 23.556], [7.422, 5.165, 18.273], [5.679, 0.21, 22.463], [0.428, 4.343, 22.18], [9.178, 1.573, 23.943], [5.645, 0.288, 20.394], [2.177, 1.578, 23.95], [3.928, 2.874, 23.574], [5.679, 1.575, 23.94], [0.474, 7.212, 19.686], [5.455, 4.286, 18.588], [0.281, 0.545, 18.118], [2.179, 9.27, 23.987], [2.178, 4.022, 23.993], [0.654, 3.417, 19.59], [2.81, 7.905, 14.611], [9.175, 4.018, 23.992], [0.431, 9.597, 22.17], [3.921, 1.625, 21.987], [7.173, 1.927, 15.214], [2.177, 6.828, 23.934], [5.596, 7.97, 18.707], [7.427, 1.62, 21.985], [1.017, 0.119, 10.651], [0.5, 8.386, 17.678], [5.504, 5.723, 20.224], [3.747, 3.401, 19.529], [3.707, 6.773, 15.964], [9.209, 0.274, 20.39], [3.916, 6.873, 21.97], [9.222, 9.492, 17.804], [0.43, 8.12, 23.555], [5.68, 9.266, 23.982], [2.178, 0.216, 22.468], [7.428, 9.593, 22.164], [9.272, 8.251, 19.573], [6.007, 2.38, 18.979], [3.927, 9.597, 22.17], [3.206, 3.093, 15.797], [0.428, 2.873, 23.575], [4.053, 1.433, 19.797], [9.18, 6.823, 23.922], [0.265, 1.498, 19.895], [9.178, 5.454, 22.454], [2.178, 5.46, 22.459], [3.834, 7.109, 19.576], [2.146, 0.688, 20.24], [5.682, 4.02, 23.993], [9.575, 10.037, 15.923], [1.477, 2.513, 14.886], [5.677, 6.826, 23.921], [0.43, 1.625, 21.988], [7.428, 2.871, 23.571], [2.257, 5.808, 20.29], [7.756, 7.944, 17.366], [9.177, 9.263, 23.98], [9.256, 5.69, 20.293], [2.143, 4.429, 18.706], [9.18, 0.21, 22.463], [5.019, 3.468, 16.823], [7.427, 6.866, 21.966], [9.406, 4.339, 18.742], [7.627, 0.285, 18.055], [8.826, 2.605, 19.491], [0.856, 2.987, 12.893], [9.292, 3.899, 16.782], [10.268, 1.879, 16.045], [5.853, 1.189, 16.659], [3.076, 5.032, 15.372], [1.689, 6.684, 11.8], [3.258, 8.0, 17.504], [3.336, 10.218, 14.326], [5.647, 9.52, 16.345], [8.057, 5.704, 16.144], [3.787, 0.496, 18.087], [7.451, 6.992, 19.711], [2.2, 8.368, 19.756], [7.753, 0.287, 13.25], [0.327, 8.372, 15.172], [3.821, 5.631, 18.102], [2.027, 2.982, 17.35], [4.221, 1.415, 15.225]]}, "structure_after_r2SCAN": {"cell_angstrom": [10.5, 10.5, 29.0], "elements": "O O Si Si Si Si O Si O O O Si O O O O O O O O Si Si Si Si O O O O O O O Si O O O O O O Si O Si O O O Si Si Si Si O O Si Si Si O O O Si O O O O O O Si Si Si O O O O O O Hf O O O Hf O Hf O O Hf Hf O Hf O O O O Hf O Hf Hf O O O O O O O O O O O O O O O O Hf O O Hf Hf O Hf O O O O Hf Hf Hf O Hf Hf Hf Hf O O O O O O Hf O O O O Hf Hf O O Hf O O Gd O Gd Lu O Gd O Gd O Lu O Gd O O Gd O O O", "tags": "01000011111001110101001001000010001001101101101111101111101100010011000011211122222122212221112211222121211111121222211212121221121122211211212111111111111111111111", "positions_angstrom": [[1.488, 1.186, 6.806], [3.452, 1.05, 10.123], [5.208, 3.607, 6.15], [2.001, 6.512, 8.371], [0.108, 1.765, 7.501], [2.524, 10.424, 6.58], [0.376, 5.269, 11.471], [7.494, 1.972, 13.678], [3.07, 5.068, 12.003], [2.478, 1.345, 12.524], [6.666, 2.583, 12.372], [10.142, 4.735, 7.801], [2.964, 9.984, 8.099], [9.294, 9.066, 10.503], [4.709, 9.324, 9.842], [5.277, 7.6, 15.885], [0.076, 7.246, 5.007], [-0.136, 8.023, 12.672], [6.92, 10.474, 6.019], [7.727, 8.39, 12.529], [5.449, 0.636, 6.353], [6.545, 5.991, 6.292], [4.446, 5.621, 11.39], [3.738, 6.014, 6.015], [5.057, 3.62, 7.767], [6.536, 3.805, 9.898], [7.717, 6.801, 5.536], [5.443, 2.107, 5.673], [2.614, 6.814, 5.183], [1.752, 9.341, 5.648], [2.164, 7.148, 9.83], [5.653, 4.68, 8.83], [9.348, 0.839, 6.991], [1.266, 7.563, 7.375], [6.971, 10.127, 10.72], [9.539, 5.99, 6.98], [3.376, 6.123, 7.6], [5.278, 9.518, 12.52], [9.418, 5.156, 10.746], [9.103, 8.836, 6.122], [6.892, 9.77, 12.304], [0.582, 1.974, 9.001], [10.342, 3.314, 7.02], [9.009, 2.442, 13.798], [6.845, 3.923, 11.499], [9.23, 7.217, 5.936], [2.383, 0.417, 11.224], [5.61, 8.978, 16.804], [4.569, 5.382, 9.802], [9.306, 4.58, 9.22], [10.345, 1.395, 10.304], [4.172, 0.146, 8.978], [4.372, 8.834, 11.327], [8.358, 4.401, 11.705], [8.833, 6.679, 10.803], [2.87, 9.394, 11.69], [9.085, 7.988, 11.686], [7.96, 9.428, 8.216], [10.279, 2.483, 11.418], [8.911, 0.939, 9.717], [6.523, 4.466, 5.724], [3.907, 4.44, 5.587], [3.986, 0.092, 5.833], [8.235, 9.983, 9.72], [1.427, 7.761, 5.758], [8.323, 10.082, 6.789], [5.783, 5.044, 12.099], [4.328, 7.255, 11.66], [5.176, 6.732, 5.825], [1.083, 5.178, 8.411], [6.45, 5.825, 7.943], [5.37, 0.556, 7.972], [6.941, 1.948, 19.487], [1.501, 10.765, 15.69], [6.921, 5.132, 21.8], [9.001, 7.392, 15.345], [1.668, 10.423, 17.632], [0.055, 6.402, 17.95], [6.922, 8.913, 23.179], [-0.074, 7.667, 21.598], [3.422, 5.138, 21.81], [5.172, 6.249, 22.083], [3.42, 8.916, 23.185], [6.946, 5.905, 17.9], [5.172, 1.005, 22.092], [-0.078, 5.137, 21.809], [8.671, 2.367, 23.572], [5.146, 1.076, 20.046], [1.671, 2.372, 23.579], [3.421, 3.668, 23.203], [5.172, 2.369, 23.57], [-0.018, 7.942, 19.319], [4.975, 5.036, 18.266], [-0.154, 1.24, 17.823], [1.672, 10.064, 23.616], [1.672, 4.817, 23.622], [0.172, 4.132, 19.199], [2.36, 8.449, 14.396], [8.668, 4.813, 23.621], [-0.076, 10.391, 21.8], [3.414, 2.419, 21.616], [6.751, 2.326, 15.058], [1.67, 7.622, 23.563], [5.04, 8.734, 18.364], [6.92, 2.415, 21.614], [0.878, 0.182, 10.728], [0.027, 9.086, 17.421], [4.998, 6.477, 19.858], [3.271, 4.146, 19.174], [3.273, 7.365, 15.755], [8.702, 1.04, 20.042], [3.41, 7.667, 21.599], [8.73, 10.228, 17.489], [-0.076, 8.914, 23.184], [5.174, 10.06, 23.611], [1.672, 1.01, 22.097], [6.922, 10.387, 21.793], [8.813, 9.018, 19.268], [5.524, 3.128, 18.634], [3.42, 10.392, 21.8], [2.843, 3.828, 15.465], [-0.079, 3.668, 23.204], [3.544, 2.194, 19.475], [8.673, 7.617, 23.551], [-0.248, 2.241, 19.549], [8.672, 6.248, 22.083], [1.671, 6.254, 22.088], [3.32, 7.856, 19.242], [1.647, 1.454, 19.9], [5.175, 4.814, 23.622], [9.183, 10.665, 15.645], [1.207, 3.282, 14.429], [5.17, 7.62, 23.55], [-0.077, 2.419, 21.617], [6.922, 3.666, 23.2], [1.761, 6.551, 19.923], [7.209, 8.833, 17.101], [8.67, 10.058, 23.609], [8.778, 6.437, 19.915], [1.654, 5.153, 18.374], [8.673, 1.004, 22.092], [4.66, 4.272, 16.47], [6.92, 7.661, 21.596], [8.941, 5.076, 18.372], [7.121, 1.003, 17.766], [8.345, 3.359, 19.142], [1.394, 3.447, 12.337], [8.799, 4.564, 16.433], [10.02, 2.534, 15.659], [5.394, 1.924, 16.469], [2.747, 5.718, 14.871], [1.762, 7.021, 11.907], [2.736, 8.69, 17.22], [3.247, 10.669, 14.384], [5.024, 10.239, 15.975], [7.545, 6.205, 15.778], [3.317, 1.204, 17.796], [6.967, 7.789, 19.33], [1.709, 9.116, 19.467], [7.406, 0.358, 13.333], [-0.1, 8.934, 14.957], [3.325, 6.335, 17.735], [1.62, 3.747, 16.973], [3.834, 2.151, 15.024]]}, "run_times": ["melt and quench of 2 cells with the learned potential PET-MAD, 64 runs (164 atoms): 1,991 to 5,593 s each on 4 vCPUs (AMD EPYC, Intel Xeon).", "r²SCAN relaxation in VASP, 128 runs (164 atoms): 2,190 to 6,919 s each on 16 vCPUs (AMD EPYC, Intel Xeon).", "a step, with no result as it stopped with an error, 8 runs: 3,705 to 4,633 s each on 16 vCPUs (AMD EPYC, Intel Xeon)."]}